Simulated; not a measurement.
{"formula": "Na2(IO3)(OH)", "space_group": "Pmn2_1", "property": "orbital make-up of the electronic states", "method": {"name": "r²SCAN, with Löwdin's projections of the states", "program": "our DFT code", "known_error": "In our tests on 61 crystals, our DFT code and VASP agreed within 0.05 eV on a centre and 1 point on a share nine times in ten, but another choice of orbitals often changes a share by 10 to 60% of itself, and typically moves a centre by 0.1 eV, or by 0.3 for an early metal's d and 0.7 for a metal's p."}, "notes": ["Our DFT code projects the states on free atoms' orbitals, made orthogonal by Löwdin's method, and our own script averages over energy, so counts and shares are approximate.", "A shell's centre is the mean energy of the middle 80% of its filled states, over all its element's atoms, and its marks are the means around their 10% and 90% points. Its count includes its share of the bonds, so a formally empty shell has one too.", "What a shell has below the lowest energy that is counted, as in the 2s bands of N, O and F, is left out, so its count can be short.", "Energies are from the valence-band top, and states are counted down to −12 eV. A shell may have gaps between its marks, so its centre is a mean and needn't be a level. Weight in a distant band can pull a mark far out, and the centre too.", "The shares of the highest filled and the lowest empty state are means over any states that are degenerate with them. Those within 0.3 eV can differ, since a flatter band nearby can outweigh that state.", "The rest of the states lies in shells that aren't named, such as most elements' outer s, or in no orbital, as between the atoms. Most metals' empty p shells aren't projected on, so their neighbours' counts and shares take in part of that weight.", "These states are calculated without spin–orbit coupling, which would split I 5p.", "The remaining notes are on the crystal's structure and ground state.", "The gap in r²SCAN is typically 20 to 30% too narrow, by our tests.", "With spin–orbit coupling a gap in r²SCAN is usually too narrow, so it needn't be nearer the real one than the gap without."], "values": {"filled_shells": {"H 1s": {"electrons_per_atom": 0.3, "centre_eV": -4.27, "lower_mark_eV": -4.9, "upper_mark_eV": -4.1}, "I 5p": {"electrons_per_atom": 2.3, "centre_eV": -5.05, "lower_mark_eV": -6.5, "upper_mark_eV": -2.8}, "O 2p": {"electrons_per_atom": 5.0, "centre_eV": -2.11, "lower_mark_eV": -5.1, "upper_mark_eV": -0.4}}, "shares_within_0.3_eV_of_the_valence_band_top_percent": {"O 2p": 85, "I 5p": 5, "the rest": 10}, "shares_within_0.3_eV_of_the_conduction_band_bottom_percent": {"I 5p": 52, "O 2p": 31, "the rest": 16}, "shares_of_the_highest_filled_state_percent": {"O 2p": 81, "I 5p": 7, "the rest": 11}, "shares_of_the_lowest_empty_state_percent": {"I 5p": 52, "O 2p": 30, "the rest": 18}}, "structure": {"cell": {"a": 6.795, "b": 5.529, "c": 5.671}, "sites": [["Na", "4b", 0.2288, 0.0165, 0], ["H", "2a", 0, 0.7166, 0.1778], ["I", "2a", 0, 0.5088, 0.606], ["O", "2a", 0, 0.2081, 0.7441], ["O", "2a", 0, 0.8575, 0.2783], ["O", "4b", 0.2017, 0.656, 0.7602]], "relaxed_in": "r²SCAN", "starting_structure": "a calculated one from the Alexandria database"}, "ground_state": {"method": "r²SCAN", "program": "our DFT code", "energy_above_hull_meV_per_atom": 40, "magnetic_order": "none"}, "run_times": {"this_property": ["Our DFT code, r²SCAN single point with density of states (16 atoms, 100 k-points, 800-point k-mesh for the density of states): 36 s on 16 vCPUs (Intel Xeon)."]}}